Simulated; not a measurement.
{"formula": "Mg5Pd4Au", "space_group": "P4/mmm", "property": "orbital make-up of the electronic states", "method": {"name": "r²SCAN, with Löwdin's projections of the states", "program": "our DFT code", "known_error": "In our tests on 61 crystals, our DFT code and VASP agreed within 0.05 eV on a centre and 1 point on a share nine times in ten, but another choice of orbitals often changes a share by 10 to 60% of itself, and typically moves a centre by 0.1 eV, or by 0.3 for an early metal's d and 0.7 for a metal's p."}, "notes": ["Our DFT code projects the states on free atoms' orbitals, made orthogonal by Löwdin's method, and our own script averages over energy, so counts and shares are approximate.", "A shell's centre is the mean energy of the middle 80% of its filled states, over all its element's atoms, and its marks are the means around their 10% and 90% points. Its count includes its share of the bonds, so a formally empty shell has one too.", "Energies are from the Fermi level, and states are counted down to −12 eV. A shell may have gaps between its marks, so its centre is a mean and needn't be a level. Weight in a distant band can pull a mark far out, and the centre too.", "Densities of states are of both spins, and are converged to about 5%, except beside narrow peaks and in dips. Those at the Fermi level are averaged over about 0.1 eV, so beside a steep edge they take in its tail.", "These states are calculated without spin–orbit coupling, which would split Au 5d."], "caution": "Some of these results are doubtful; see the notes after them.", "values": {"filled_shells": {"Pd 4d": {"electrons_per_atom": 9.7, "centre_eV": -3.24, "lower_mark_eV": -4.4, "upper_mark_eV": -2.2}, "Au 5d": {"electrons_per_atom": 9.8, "centre_eV": -5.09, "lower_mark_eV": -6.1, "upper_mark_eV": -3.7}}, "states_at_the_fermi_level_per_eV_per_atom": 0.35, "mean_states_per_eV_per_atom_in_ranges_from_the_fermi_level": {"−1.5 to 0 eV": 0.27, "−0.3 to 0 eV": 0.32, "0 to 0.3 eV": 0.34, "0 to 1.5 eV": 0.3}, "shares_at_the_fermi_level_percent": {"Pd 4d": 23, "Au 5d": 1, "the rest": 75}, "states_at_the_fermi_level_per_eV_per_atom_of_its_element": {"Pd 4d": 0.21, "Au 5d": 0.051}}, "structure": {"cell": {"a": 3.128, "c": 16.425}, "sites": [["Mg", "1a", 0, 0, 0], ["Mg", "2g", 0, 0, 0.1959], ["Mg", "2g", 0, 0, 0.3924], ["Pd", "2h", 0.5, 0.5, 0.0973], ["Pd", "2h", 0.5, 0.5, 0.2933], ["Au", "1d", 0.5, 0.5, 0.5]], "relaxed_in": "r²SCAN", "starting_structure": "a calculated one from the Alexandria database"}, "ground_state": {"method": "r²SCAN", "program": "our DFT code", "energy_above_hull_meV_per_atom": 2, "magnetic_order": "none"}, "notes_on_the_results": {"notes": ["Within 1.5 eV of the Fermi level the density of states, per eV and atom and averaged over about 0.1 eV, is highest (0.35) at the Fermi level. Within 1.5 eV of the Fermi level it is lowest (0.23) at −1.25 eV.", "The rest of the states lies in shells that aren't named, such as most elements' outer s, or in no orbital, as between the atoms. At the Fermi level it is so large that the named shells are a poor description. Most metals' empty p shells aren't projected on, so their neighbours' counts and shares take in part of that weight."]}, "run_times": {"this_property": ["Our DFT code, r²SCAN single point with density of states (10 atoms, 363 k-points, 1,764-point k-mesh for the density of states): 15 s on 16 vCPUs (AMD EPYC)."]}}